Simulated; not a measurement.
{"formula": "Cu2(AsO4)Cl", "space_group": "P2_1/m", "property": "band gap", "method": {"name": "HSE06, without phonons or spin–orbit coupling", "program": "dft", "known_error": "In our tests on nine magnetic oxides of copper, HSE06's gap was always wider than the measured one, by 1.4 eV on average."}, "notes": ["Whether the gap is direct is judged in the zone of the magnetic cell, which is twice as large as the crystal's primitive cell and folds its bands.", "Excitations within a partly filled d shell can absorb light far below this gap.", "The remaining notes are on the crystal's structure and ground state.", "r²SCAN can choose the wrong magnetic order, or give one to a crystal that really has none."], "values": {"band_gap_eV": 3.18, "gap_type": "indirect", "least_direct_gap_eV": 3.3, "sizes_of_the_largest_moments_within_atomic_spheres_μB": {"Cu": 0.76}}, "structure": {"cell": {"a": 5.259, "b": 6.696, "c": 6.388, "beta": 93.31}, "sites": [["Cu", "2a", 0, 0, 0], ["Cu", "2e", 0.3846, 0.25, 0.2427], ["As", "2e", 0.5369, 0.25, 0.7577], ["O", "2e", 0.3125, 0.25, 0.941], ["O", "2e", 0.3637, 0.25, 0.5335], ["O", "4f", 0.2695, 0.5453, 0.2139], ["Cl", "2e", 0.8484, 0.25, 0.2263]], "relaxed_in": "r²SCAN", "starting_structure": "a calculated one from the Materials Project"}, "ground_state": {"method": "r²SCAN", "program": "dft", "energy_above_hull_meV_per_atom": 34, "band_gap_eV": 0.77, "magnetic_order": "antiferromagnetic"}, "run_times": {"this_property": ["HSE06 single point with band energies (32 atoms, 16 k-points, bands at 6 k-points, spin-polarised): 2.0 min on 16 vCPUs (AMD EPYC)."]}}